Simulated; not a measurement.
{"formula": "Ca2NiPd2", "space_group": "Immm", "property": "plasma frequency and Fermi velocity", "method": {"name": "r²SCAN", "program": "The DFT code and BoltzTraP2 26.3.1", "known_error": "In our tests on 28 metals, its plasma frequencies missed the measured ones by 13% in the median and were mostly too high, most of all in the magnets Fe and FeSn, at 1.7 and 2.6 times the measured."}, "notes": ["BoltzTraP2 interpolated the bands from 2325 irreducible k-points. The sums over the Fermi surface are at 300 K, without spin–orbit coupling. The plasma frequency is Drude's, unscreened. All electrons are taken to have one mean free path λ, which isn't calculated. Correlations that make electrons heavier are left out."], "values": {"plasma_frequency_eV": 3.3, "rms_fermi_velocity_1e5_m_per_s": 4.87, "resistivity_times_mean_free_path_1e-16_ohm_m2": 23.4, "lowest_plasma_frequency_eV": 2.84, "highest_plasma_frequency_eV": 3.57, "resistivity_times_mean_free_path_along_best_axis_1e-16_ohm_m2": 19.5, "resistivity_times_mean_free_path_along_worst_axis_1e-16_ohm_m2": 33.2}, "structure": {"cell": {"a": 4.241, "b": 5.472, "c": 8.637}, "sites": [["Ca", "4i", 0, 0, 0.3019], ["Ni", "2b", 0, 0.5, 0.5], ["Pd", "4g", 0, 0.2506, 0]], "relaxed_in": "r²SCAN", "starting_structure": "a calculated one from the Alexandria database"}, "ground_state": {"method": "r²SCAN", "program": "dft", "energy_above_hull_meV_per_atom": 40, "magnetic_order": "none"}, "notes_on_the_results": {"notes": ["The plasma frequency is 3.57 eV along b, 3.43 along a and 2.84 along c, with a root mean square of 3.30. On their own k-mesh, these sums have 0.35 states per eV and atom at the Fermi level.", "The resistivity times λ is 19.5 × 10⁻¹⁶ Ω m² along b, 21.3 along a and 33.2 along c, with a harmonic mean of 23.4."]}, "run_times": {"this_property": ["r²SCAN single point with band energies, 5 runs (5 atoms, 480 k-points): from 9 s (bands at 130 k-points) to 21 s (bands at 320 k-points) on 4 vCPUs (AMD EPYC), summing to 75 s.", "r²SCAN single point with band energies, 3 runs (5 atoms, 480 k-points): from 11 s (bands at 908 k-points) to 17 s (bands at 1,163 k-points) on 16 vCPUs (AMD EPYC), summing to 41 s.", "BoltzTraP2, band interpolation and Boltzmann transport, 4 runs (5 atoms, 4 bands): from 6 s (331 irreducible k-points) to 42 s (2,325 irreducible k-points) on 4 vCPUs (AMD EPYC), summing to 61 s.", "Together these used 20 vCPU-minutes."]}}